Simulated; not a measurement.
{"material": "amorphous SiO₂/largely crystalline HfO₂ with an oxide layer of 50% Al and 50% Sn", "family": "dipole layers between amorphous silica and largely crystalline hafnia", "design": {"dopant": "Al", "codopant": "Sn", "share": 50}, "added_cations_1e14_per_cm2": {"Al": 3.63, "Sn": 3.63}, "method": "Learned potentials made this structure. NEP89 quenched the two films, and PET-MAD relaxed them, and then, with every mass set to 25 u, melted the middle of the stack at 5000 K, held it at 3200 K for 4.5 ps, cooled it to 1400 K in 9 ps and then to 100 K, and relaxed it. r²SCAN at 500 eV (PAW, Γ point, dipole correction) then relaxed it for up to 12 steps, towards 0.12 eV/Å. Atoms tagged 0 stayed where the potentials put them, and those tagged 2 moved as one body. The undoped stacks' and crystalline oxides' values were calculated beforehand in the DFT code, with the same PAW files. A threshold shift is the vacuum step of a blank, which is the same stack with a layer of HfO₂, less this stack's.", "check_against_measurements": "This method missed its check: for six elements, differences between mean shifts were 0.32 V off, where 0.25 was allowed and predicting no change gives 0.44. That supports a large change's direction, and not its size. The other quantities are unchecked. Measured with Al alone, in other stacks: +40 mV for each 10¹⁴/cm² (Suarez-Segovia et al., IEEE Electron Device Letters), and +0.12 V for 0.56 nm of its oxide (Zheng et al., IEEE Transactions on Electron Devices, 2022). No measured shift was compared for Sn.", "limits": "There is no silicon channel, gate metal or fixed charge, and the layer was put at the interface by hand. The potentials have no explicit long-range electrostatics. PET-MAD's energies favour large dipoles more than r²SCAN's do, so it probably exaggerates differences between layers. The slab's free faces can set its gap. The melt's height is fixed by an assumed volume for each oxide, which the added thickness mostly repeats.", "note": "This is one small glass. Its step scatters from glass to glass by 0.6 to 1.2 V, depending on the layer, so only the mean of many is a prediction. A state's shares are as the DFT code divides it among the atoms, and another division would give other shares.", "zero_of_the_shifts": "The blank only adds HfO₂ to HfO₂, which should shift nothing, yet its vacuum step lies 0.26 ± 0.05 V from that of the stack with no layer, for an unknown cause. So the zero of these shifts is unsure by about that much, and those from the blank were mostly more negative than the measured ones.", "threshold_shift_of_all_cells_V": {"mean": 0.034, "standard_error": 0.079, "cells": 118, "mean_from_the_stack_with_no_layer": 0.298}, "r2SCAN": {"vacuum_step_hafnia_less_silica_eV": -1.798, "slab_gap_eV": 2.249, "highest_filled_state_shares": {"Si": 0.02, "O": 0.96, "Hf": 0.0, "Sn": 0.0, "Al": 0.02}, "lowest_empty_state_shares": {"Si": 0.05, "O": 0.52, "Hf": 0.0, "Sn": 0.43, "Al": 0.0}, "threshold_shift_V": 0.426, "largest_force_left_eV_per_angstrom": 0.101, "dopants": {"Al": {"effective_coordination_number": 3.92, "oxygen_bond_angstrom": 1.767, "share_of_its_oxygens_on_Si": 0.69, "share_of_its_oxygens_on_Hf": 0.31}, "Sn": {"effective_coordination_number": 4.78, "oxygen_bond_angstrom": 2.016, "share_of_its_oxygens_on_Si": 0.35, "share_of_its_oxygens_on_Hf": 0.59}}, "Si_O_Si_bridges": 38, "oxygens_on_one_Si": 20, "O_O_bonds": 0}, "structure_from_the_learned_potentials": {"cell_angstrom": [10.5, 10.5, 29.0], "elements": "Si Si Si O Si O Si O O O O Si Si Si Si O O Si O Si Si O O Si O Si O O Si O O Si O Si O Si Si O Si Si Si O O O O O O O O Si O O O O Si O O O O O O O O O O O O O O O O O O Hf Hf O O O O O O O O O Hf O O O O O O O O Hf O O O Hf O Hf O O Hf O Hf Hf Hf O O O Hf O O Hf Hf O O Hf O O Hf Hf O O O Hf Hf O O Hf Hf O Hf O O O O Hf Hf O O Hf O O O O Sn O O O Al O Sn O Sn O Al Al O Al O O O O O Sn", "tags": "1011110001110111010111011010011010000100011100000101010010010000010101112111121121112221222121112212112211222222221122221121211112112121121212211111111111111111111111", "positions_angstrom": [[2.854, 5.484, 11.159], [4.583, 10.281, 6.276], [7.199, 7.412, 10.888], [10.353, 8.38, 10.74], [6.114, 9.376, 19.223], [8.587, 3.722, 10.339], [7.96, 3.932, 8.662], [3.571, 0.845, 5.518], [2.392, 4.998, 7.78], [1.349, 2.47, 10.447], [6.004, 6.937, 9.831], [9.087, 7.494, 14.882], [2.43, 1.911, 6.035], [2.494, 1.586, 11.191], [4.62, 3.248, 10.481], [3.002, 0.63, 9.98], [4.439, 0.126, 7.879], [4.133, 5.248, 14.067], [9.932, 1.533, 7.534], [7.422, 3.193, 11.652], [10.29, 8.804, 12.319], [10.346, 7.914, 15.86], [4.771, 2.489, 9.057], [1.89, 10.254, 13.643], [6.089, 3.707, 10.899], [3.667, 1.329, 8.681], [2.854, 6.688, 10.047], [2.744, 3.464, 5.607], [8.448, 7.494, 6.833], [5.654, 5.617, 14.396], [1.927, 0.915, 12.514], [3.612, 7.319, 6.563], [1.297, 5.143, 11.585], [7.721, 10.218, 6.094], [0.664, 5.128, 5.914], [2.115, 6.365, 8.612], [6.062, 6.389, 8.302], [7.488, 1.61, 11.831], [2.249, 4.91, 6.155], [8.604, 1.15, 8.388], [9.87, 1.815, 5.93], [3.588, 4.418, 10.187], [7.705, 4.116, 12.892], [8.556, 6.624, 10.256], [9.361, 3.34, 5.593], [0.924, 1.578, 5.466], [7.606, 2.42, 8.203], [9.434, 7.773, 8.111], [8.337, 8.736, 5.792], [9.869, 7.3, 9.591], [4.711, 6.505, 7.441], [3.871, 2.362, 11.625], [7.852, 10.403, 7.707], [9.517, 7.835, 13.32], [9.651, 4.77, 6.337], [9.295, 4.494, 7.909], [0.563, 6.276, 9.167], [6.132, 10.405, 5.749], [3.072, 6.178, 5.507], [10.174, 2.874, 12.902], [4.128, 8.732, 5.977], [7.008, 7.414, 7.527], [8.808, 6.131, 6.002], [6.715, 4.896, 8.291], [2.352, 7.602, 7.573], [1.306, 8.965, 12.86], [8.712, 0.802, 5.351], [3.75, 5.506, 12.491], [2.51, 1.845, 7.662], [9.008, 0.774, 9.862], [6.943, 6.808, 12.322], [7.805, 8.368, 15.351], [8.607, 1.608, 23.576], [3.056, 6.621, 19.5], [8.729, 10.469, 19.323], [6.4, 3.173, 19.292], [7.95, 1.649, 17.911], [8.577, 3.359, 21.621], [3.822, 3.776, 14.681], [9.736, 6.802, 18.082], [0.922, 8.594, 23.649], [4.728, 8.746, 19.897], [7.289, 5.254, 19.727], [4.471, 5.076, 19.952], [4.731, 5.097, 22.105], [8.61, 8.601, 23.585], [8.574, 10.348, 21.629], [1.913, 5.008, 19.706], [5.851, 3.35, 21.809], [3.361, 1.601, 23.587], [8.58, 6.859, 21.62], [9.544, 1.659, 20.003], [0.607, 6.853, 21.82], [2.939, 3.154, 19.401], [10.168, 2.385, 15.826], [9.787, 5.004, 19.997], [3.362, 8.592, 23.576], [7.321, 6.85, 23.202], [9.797, 8.737, 19.74], [9.987, 5.105, 22.107], [1.916, 1.292, 19.037], [4.927, 8.448, 16.082], [7.315, 3.354, 23.202], [3.328, 6.83, 21.627], [8.301, 6.928, 19.46], [3.085, 10.273, 19.571], [9.987, 8.6, 22.118], [3.321, 10.354, 21.631], [3.322, 3.341, 21.622], [3.36, 5.088, 23.582], [9.988, 1.602, 22.114], [0.92, 1.603, 23.644], [0.918, 5.103, 23.639], [7.318, 10.352, 23.21], [3.238, 7.31, 16.371], [2.093, 8.518, 19.41], [0.599, 3.352, 21.823], [2.072, 10.348, 23.219], [6.172, 8.598, 23.633], [0.6, 10.35, 21.836], [8.364, 3.381, 19.529], [5.84, 5.011, 18.296], [6.166, 5.101, 23.631], [0.757, 0.295, 14.725], [8.608, 5.109, 23.572], [0.363, 5.084, 18.286], [5.823, 1.671, 18.162], [7.918, 1.646, 14.74], [10.28, 10.404, 17.767], [2.07, 6.844, 23.212], [0.456, 8.431, 17.715], [4.426, 10.478, 18.083], [4.73, 1.602, 22.111], [2.744, 1.514, 16.19], [6.168, 1.607, 23.634], [4.307, 1.646, 19.975], [1.728, 6.616, 17.687], [4.738, 8.596, 22.109], [0.959, 1.499, 17.056], [5.846, 10.351, 21.825], [5.272, 1.409, 16.104], [2.071, 3.348, 23.21], [5.853, 6.847, 21.811], [6.894, 6.747, 17.754], [8.543, 5.964, 14.772], [9.492, 10.3, 12.445], [9.69, 1.323, 13.968], [6.786, 9.413, 17.726], [4.252, 6.388, 17.838], [9.167, 4.019, 17.739], [4.073, 2.76, 16.016], [4.197, 3.294, 17.785], [3.987, 10.306, 16.073], [7.275, 8.562, 20.007], [8.224, 2.88, 16.268], [1.382, 3.361, 17.848], [6.639, 8.092, 16.567], [8.162, 0.09, 11.207], [3.075, 6.248, 14.82], [7.223, 5.668, 13.598], [6.487, 3.744, 16.751], [6.631, 0.403, 19.597], [2.312, 9.116, 16.771], [3.338, 9.95, 14.245], [7.444, 9.024, 10.919], [0.059, 3.685, 11.221]]}, "structure_after_r2SCAN": {"cell_angstrom": [10.5, 10.5, 29.0], "elements": "Si Si Si O Si O Si O O O O Si Si Si Si O O Si O Si Si O O Si O Si O O Si O O Si O Si O Si Si O Si Si Si O O O O O O O O Si O O O O Si O O O O O O O O O O O O O O O O O O Hf Hf O O O O O O O O O Hf O O O O O O O O Hf O O O Hf O Hf O O Hf O Hf Hf Hf O O O Hf O O Hf Hf O O Hf O O Hf Hf O O O Hf Hf O O Hf Hf O Hf O O O O Hf Hf O O Hf O O O O Sn O O O Al O Sn O Sn O Al Al O Al O O O O O Sn", "tags": "1011110001110111010111011010011010000100011100000101010010010000010101112111121121112221222121112212112211222222221122221121211112112121121212211111111111111111111111", "positions_angstrom": [[2.902, 5.545, 11.122], [4.583, 10.281, 6.276], [7.18, 7.404, 10.872], [10.352, 8.422, 10.652], [6.013, 9.4, 18.951], [8.553, 3.762, 10.34], [7.96, 3.932, 8.662], [3.571, 0.845, 5.518], [2.392, 4.998, 7.78], [1.347, 2.548, 10.328], [5.987, 6.93, 9.826], [9.049, 7.504, 14.724], [2.43, 1.911, 6.035], [2.446, 1.648, 11.12], [4.616, 3.274, 10.463], [2.986, 0.64, 9.975], [4.439, 0.126, 7.879], [4.104, 5.348, 13.978], [9.932, 1.533, 7.534], [7.4, 3.195, 11.671], [10.253, 8.814, 12.228], [10.298, 7.989, 15.665], [4.771, 2.489, 9.057], [1.818, 10.324, 13.52], [6.084, 3.71, 10.887], [3.667, 1.329, 8.681], [2.851, 6.745, 10.023], [2.744, 3.464, 5.607], [8.448, 7.494, 6.833], [5.579, 5.79, 14.44], [1.776, 1.008, 12.414], [3.612, 7.319, 6.563], [1.379, 5.145, 11.618], [7.721, 10.218, 6.094], [0.664, 5.128, 5.914], [2.115, 6.365, 8.612], [6.062, 6.389, 8.302], [7.436, 1.604, 11.79], [2.249, 4.91, 6.155], [8.604, 1.15, 8.388], [9.87, 1.815, 5.93], [3.634, 4.482, 10.15], [7.523, 4.071, 12.982], [8.554, 6.63, 10.26], [9.361, 3.34, 5.593], [0.924, 1.578, 5.466], [7.606, 2.42, 8.203], [9.434, 7.773, 8.111], [8.337, 8.736, 5.792], [9.863, 7.289, 9.575], [4.711, 6.505, 7.441], [3.81, 2.417, 11.592], [7.852, 10.403, 7.707], [9.504, 7.763, 13.154], [9.651, 4.77, 6.337], [9.295, 4.494, 7.909], [0.558, 6.243, 9.185], [6.132, 10.405, 5.749], [3.072, 6.178, 5.507], [9.961, 2.918, 12.678], [4.128, 8.732, 5.977], [7.008, 7.414, 7.527], [8.808, 6.131, 6.002], [6.715, 4.896, 8.291], [2.352, 7.602, 7.573], [1.256, 9.011, 12.778], [8.712, 0.802, 5.351], [3.85, 5.664, 12.402], [2.51, 1.845, 7.662], [9.003, 0.771, 9.86], [6.921, 6.784, 12.297], [7.738, 8.375, 15.107], [8.474, 1.634, 23.306], [2.932, 6.639, 19.251], [8.617, 10.517, 19.048], [6.286, 3.216, 19.053], [7.848, 1.697, 17.672], [8.444, 3.384, 21.352], [3.829, 3.831, 14.45], [9.64, 6.838, 17.84], [0.789, 8.62, 23.379], [4.621, 8.779, 19.63], [7.163, 5.289, 19.47], [4.335, 5.085, 19.681], [4.598, 5.122, 21.836], [8.478, 8.626, 23.315], [8.441, 10.373, 21.36], [1.784, 5.03, 19.45], [5.718, 3.375, 21.539], [3.228, 1.626, 23.318], [8.447, 6.884, 21.35], [9.435, 1.694, 19.742], [0.474, 6.878, 21.55], [2.83, 3.194, 19.128], [10.1, 2.478, 15.58], [9.666, 5.026, 19.726], [3.23, 8.617, 23.306], [7.188, 6.875, 22.932], [9.68, 8.774, 19.47], [9.854, 5.13, 21.837], [1.828, 1.302, 18.734], [4.835, 8.494, 15.832], [7.182, 3.38, 22.932], [3.195, 6.856, 21.358], [8.176, 6.954, 19.188], [2.993, 10.296, 19.291], [9.854, 8.625, 21.849], [3.188, 10.379, 21.361], [3.189, 3.366, 21.352], [3.228, 5.113, 23.312], [9.855, 1.628, 21.844], [0.787, 1.628, 23.374], [0.785, 5.128, 23.37], [7.186, 10.377, 22.94], [3.125, 7.4, 16.172], [1.974, 8.546, 19.194], [0.466, 3.378, 21.553], [1.939, 10.373, 22.949], [6.039, 8.623, 23.364], [0.467, 10.375, 21.566], [8.252, 3.417, 19.273], [5.732, 5.045, 18.035], [6.033, 5.126, 23.361], [0.7, 0.358, 14.625], [8.475, 5.134, 23.303], [0.257, 5.11, 18.019], [5.735, 1.714, 17.926], [7.862, 1.559, 14.605], [10.164, 10.454, 17.516], [1.938, 6.869, 22.943], [0.349, 8.489, 17.547], [4.391, 10.494, 17.843], [4.597, 1.627, 21.842], [2.706, 1.576, 15.946], [6.035, 1.632, 23.365], [4.185, 1.673, 19.707], [1.629, 6.671, 17.46], [4.606, 8.621, 21.839], [0.897, 1.511, 16.773], [5.713, 10.376, 21.555], [5.226, 1.45, 15.874], [1.938, 3.374, 22.941], [5.72, 6.872, 21.541], [6.796, 6.774, 17.493], [8.521, 5.963, 14.7], [9.431, 10.285, 12.394], [9.632, 1.361, 13.803], [6.729, 9.422, 17.469], [4.154, 6.46, 17.603], [9.052, 4.065, 17.481], [4.034, 2.8, 15.777], [4.108, 3.348, 17.529], [3.947, 10.36, 15.85], [7.153, 8.578, 19.757], [8.136, 2.918, 16.023], [1.287, 3.389, 17.582], [6.544, 8.109, 16.301], [8.101, 0.087, 11.162], [2.94, 6.253, 14.684], [7.139, 5.683, 13.602], [6.397, 3.772, 16.504], [6.529, 0.426, 19.339], [2.241, 9.24, 16.606], [3.295, 10.029, 14.037], [7.408, 9.016, 10.894], [0.08, 3.784, 11.096]]}, "run_times": ["melt and quench of 2 cells with the learned potential PET-MAD, 64 runs (166 atoms): 2,218 to 4,771 s each on 4 vCPUs (AMD EPYC, Intel Xeon).", "r²SCAN relaxation, 128 runs (166 atoms): 93 to 1,556 s each on 16 vCPUs (AMD EPYC, Intel Xeon).", "HSE06 single point, 4 runs (166 atoms): 420 to 564 s each on 16 vCPUs (AMD EPYC)."]}